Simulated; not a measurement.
{"formula": "C7H5N", "space_group": "C2/c", "property": "refractive index and optical absorption", "method": {"name": "r²SCAN+rVV10 by independent particles, moved to HSE06's gap, without excitons, local fields, phonons or spin–orbit coupling", "program": "dft", "known_error": "In our tests on three crystals of molecules or rare-gas atoms the refractive index was 6 to 9% too high, partly because their relaxed cells are denser than the measured ones."}, "notes": ["Local fields, which are strong in a molecule or a molecular ion, would lower the index most along its bonds, and can halve the birefringence.", "The onsets rest on HSE06's gap, which is too narrow in such crystals, and leave out excitons, which lower a real edge and so take back much of that error, or reverse it. In our two tests, that gap lay 0.3 and 0.4 eV above the measured edge of absorption.", "Coordinates of k are in the reciprocal axes of the conventional cell.", "The remaining notes are on the crystal's structure and ground state.", "In a crystal of molecules, the gap in r²SCAN+rVV10 was typically 35 to 45% narrower than by G₀W₀ in our tests."], "values": {"refractive_index_at_long_wavelengths": 1.85, "electronic_permittivity": 3.42, "refractive_index_at_589_nm": 1.91, "refractive_index_at_589_nm_by_polarisation": {"at 15° from c": 1.52, "at 14° from a": 1.87, "along b": 2.27}, "birefringence_at_long_wavelengths": 0.65, "birefringence_at_589_nm": 0.743, "abbe_number": 17, "onset_of_direct_absorption_at_1_per_μm_eV": 4.46, "onset_above_band_gap_eV": 0.18, "onset_of_direct_absorption_at_10_per_μm_eV": 4.48, "direct_absorption_at_589_nm_per_μm": 0, "efficiency_of_an_ideal_solar_cell_0.5_μm_thick_by_direct_absorption_percent": 0.0}, "structure": {"cell": {"a": 9.598, "b": 8.637, "c": 7.069, "beta": 118.33}, "sites": [["C", "4e", 0, 0.0679, 0.25], ["C", "4e", 0, 0.2079, 0.25], ["C", "4e", 0, 0.3721, 0.25], ["C", "8f", 0.1305, 0.3836, 0.7934], ["C", "8f", 0.1369, 0.4563, 0.2949], ["H", "4e", 0, 0.9426, 0.25], ["H", "8f", 0.2368, 0.3178, 0.8299], ["H", "8f", 0.2472, 0.3983, 0.3337], ["N", "4e", 0, 0.6975, 0.25]], "relaxed_in": "r²SCAN+rVV10", "starting_structure": "a measured one from the Crystallography Open Database"}, "ground_state": {"method": "r²SCAN+rVV10", "program": "dft", "energy_above_hull_meV_per_atom": 366, "magnetic_order": "none"}, "notes_on_the_results": {"notes": ["Every transition is moved up by 0.79 eV, which makes the least direct gap 4.46 eV, as in HSE06. The band gap in HSE06 is 4.29 eV, and without phonons nothing is absorbed between the two.", "The transition across r²SCAN+rVV10's least direct gap, at a point near k = (0.32, 0, 0.03), is allowed: its Kane energy 2|p|²/m is 1.91 eV, as a mean over polarisations.", "Some polarisation reaches 1 per μm at 4.46 eV, and at 4.60 eV all of them do, a spread of 0.14 eV. The first polarisation lies along b and the last at 45° from c, 90° apart.", "Up to 11 eV, the mean ε₂, smoothed by 0.1 eV, has peaks of 6.9 at 4.9 eV, 3.2 at 6.3 eV, 5.4 at 8.1 eV and 1.5 at 10.1 eV.", "The remaining notes are on the crystal's structure and ground state.", "Its volume ends 9% smaller than in the measured structure from which it began. The calculation leaves out thermal and zero-point expansion."]}, "run_times": {"this_property": ["HSE06 single point with band energies (26 atoms, 3×3×3 k-mesh, bands at 8 k-points): 15 s on 16 vCPUs (Intel Xeon).", "r²SCAN+rVV10 single point with independent-particle optics (26 atoms, 75 k-points, 102 bands, k·p interpolation between the k-points): 10 s on 16 vCPUs (AMD EPYC).", "r²SCAN+rVV10 single point with independent-particle optics (26 atoms, 75 k-points, 1 k-point for the optics, 40 empty bands): 11 s on 16 vCPUs (Intel Xeon).", "Together these used 9.6 vCPU-minutes."]}}